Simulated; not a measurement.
{"series": "on several surfaces: first AlMe₃ monomer binds at X–H and loses Me as CH₄; and in this step O₃ enters a C–H bond of the grafted group's Me", "what_changes": "the surface", "about": "These values are gathered from the members' own records, and the series may have further members that aren't given here. A pair of members is compared in the methods that have both. The methods disagree on it if two put it in opposite orders, each by more than any stated margin, and it's otherwise too close to tell if one is within that margin. Signs are counted likewise. A percentage is null where the mean size is within the margin. Agreement between methods doesn't show that they're right.", "quantities": [{"quantity": "the barrier from the lowest earlier minimum on the surface to the saddle, in eV", "methods_and_checks": ["Plane-wave PAW DFT on slabs in the DFT code, with no zero-point terms. A learned potential proposed the structures, r²SCAN+rVV10 converged them, and any other method is a single point on those. This sort of step hasn't been checked against measurements. Where 17 of our saddles' energies from the gas were set against experiments, mostly for small molecules on silicon and metals, r²SCAN+rVV10 was off by 0.38 eV on average (70% of their mean size), and too low in 16. On the same structures the error was 0.30 eV (55%) in rev-vdW-DF2, 0.28 eV (51%) in RPBE. RPBE has no dispersion term, so can put a state that dispersion binds, as it does a large adsorbed molecule, far too high. The methods' agreement is therefore also counted without it."], "members": [{"member": "hydroxylated α-Al₂O₃(0001), with 15.3 bridging OH per nm²", "note": "Its own record lists a doubt. The program warned of one of its states in rev-vdW-DF2 and RPBE.", "r²SCAN+rVV10": 0.95, "HSE06-D3(BJ)": 0.92, "rev-vdW-DF2": 1.05, "RPBE": 0.86}, {"member": "α-cristobalite SiO₂(101) with 4.9 single silanols per nm²", "note": "Its own record lists a doubt.", "r²SCAN+rVV10": 0.5, "HSE06-D3(BJ)": 0.54, "rev-vdW-DF2": 0.78, "RPBE": 0.91}], "agreement": {"margin": 0.03, "all methods but RPBE": {"on_each_member's_sign": {"agree": 2, "disagree": 0}, "on_each_pair's_order": {"agree": 1, "disagree": 0}}, "all methods": {"on_each_member's_sign": {"agree": 2, "disagree": 0}, "on_each_pair's_order": {"agree": 0, "disagree": 1}}, "HSE06-D3(BJ) against r²SCAN+rVV10": {"on_each_member's_sign": {"agree": 2, "disagree": 0}, "on_each_pair's_order": {"agree": 1, "disagree": 0}, "mean_difference": 0.005, "mean_absolute_difference_as_percent_of_the_mean_size": 4.8, "mean_absolute_difference_in_changes_between_members_as_percent_of_their_mean_size": 15.6}, "rev-vdW-DF2 against r²SCAN+rVV10": {"on_each_member's_sign": {"agree": 2, "disagree": 0}, "on_each_pair's_order": {"agree": 1, "disagree": 0}, "mean_difference": 0.19, "mean_absolute_difference_as_percent_of_the_mean_size": 26.2, "mean_absolute_difference_in_changes_between_members_as_percent_of_their_mean_size": 40.0}, "RPBE against r²SCAN+rVV10": {"on_each_member's_sign": {"agree": 2, "disagree": 0}, "on_each_pair's_order": {"agree": 0, "disagree": 1}, "mean_difference": 0.16, "mean_absolute_difference_as_percent_of_the_mean_size": 34.5, "mean_absolute_difference_in_changes_between_members_as_percent_of_their_mean_size": 111.1}}}, {"quantity": "the largest rise on the whole way from the reactants to the products, any desorption included, in eV", "methods_and_checks": ["Plane-wave PAW DFT on slabs in the DFT code, with no zero-point terms. A learned potential proposed the structures, r²SCAN+rVV10 converged them, and any other method is a single point on those. This sort of step hasn't been checked against measurements. Where 17 of our saddles' energies from the gas were set against experiments, mostly for small molecules on silicon and metals, r²SCAN+rVV10 was off by 0.38 eV on average (70% of their mean size), and too low in 16. On the same structures the error was 0.30 eV (55%) in rev-vdW-DF2, 0.28 eV (51%) in RPBE. RPBE has no dispersion term, so can put a state that dispersion binds, as it does a large adsorbed molecule, far too high. The methods' agreement is therefore also counted without it."], "members": [{"member": "hydroxylated α-Al₂O₃(0001), with 15.3 bridging OH per nm²", "note": "Its own record lists a doubt. The program warned of one of its states in rev-vdW-DF2 and RPBE.", "r²SCAN+rVV10": 0.95, "HSE06-D3(BJ)": 0.92, "rev-vdW-DF2": 1.05, "RPBE": 0.86}, {"member": "α-cristobalite SiO₂(101) with 4.9 single silanols per nm²", "note": "Its own record lists a doubt.", "r²SCAN+rVV10": 0.5, "HSE06-D3(BJ)": 0.54, "rev-vdW-DF2": 0.78, "RPBE": 0.91}], "agreement": {"margin": 0.03, "all methods but RPBE": {"on_each_member's_sign": {"agree": 2, "disagree": 0}, "on_each_pair's_order": {"agree": 1, "disagree": 0}}, "all methods": {"on_each_member's_sign": {"agree": 2, "disagree": 0}, "on_each_pair's_order": {"agree": 0, "disagree": 1}}, "HSE06-D3(BJ) against r²SCAN+rVV10": {"on_each_member's_sign": {"agree": 2, "disagree": 0}, "on_each_pair's_order": {"agree": 1, "disagree": 0}, "mean_difference": 0.005, "mean_absolute_difference_as_percent_of_the_mean_size": 4.8, "mean_absolute_difference_in_changes_between_members_as_percent_of_their_mean_size": 15.6}, "rev-vdW-DF2 against r²SCAN+rVV10": {"on_each_member's_sign": {"agree": 2, "disagree": 0}, "on_each_pair's_order": {"agree": 1, "disagree": 0}, "mean_difference": 0.19, "mean_absolute_difference_as_percent_of_the_mean_size": 26.2, "mean_absolute_difference_in_changes_between_members_as_percent_of_their_mean_size": 40.0}, "RPBE against r²SCAN+rVV10": {"on_each_member's_sign": {"agree": 2, "disagree": 0}, "on_each_pair's_order": {"agree": 0, "disagree": 1}, "mean_difference": 0.16, "mean_absolute_difference_as_percent_of_the_mean_size": 34.5, "mean_absolute_difference_in_changes_between_members_as_percent_of_their_mean_size": 111.1}}}, {"quantity": "the saddle's energy from the gas, in eV", "methods_and_checks": ["Plane-wave PAW DFT on slabs in the DFT code, with no zero-point terms. A learned potential proposed the structures, r²SCAN+rVV10 converged them, and any other method is a single point on those. This sort of step hasn't been checked against measurements. Where 17 of our saddles' energies from the gas were set against experiments, mostly for small molecules on silicon and metals, r²SCAN+rVV10 was off by 0.38 eV on average (70% of their mean size), and too low in 16. On the same structures the error was 0.30 eV (55%) in rev-vdW-DF2, 0.28 eV (51%) in RPBE. RPBE has no dispersion term, so can put a state that dispersion binds, as it does a large adsorbed molecule, far too high. The methods' agreement is therefore also counted without it."], "members": [{"member": "hydroxylated α-Al₂O₃(0001), with 15.3 bridging OH per nm²", "note": "Its own record lists a doubt.", "r²SCAN+rVV10": -0.07, "HSE06-D3(BJ)": 0.19, "rev-vdW-DF2": 0.23, "RPBE": 0.64}, {"member": "α-cristobalite SiO₂(101) with 4.9 single silanols per nm²", "note": "Its own record lists a doubt.", "r²SCAN+rVV10": 0.04, "HSE06-D3(BJ)": 0.29, "rev-vdW-DF2": 0.35, "RPBE": 0.87}], "agreement": {"margin": 0.03, "all methods but RPBE": {"on_each_member's_sign": {"agree": 1, "disagree": 1}, "on_each_pair's_order": {"agree": 1, "disagree": 0}}, "all methods": {"on_each_member's_sign": {"agree": 1, "disagree": 1}, "on_each_pair's_order": {"agree": 1, "disagree": 0}}, "HSE06-D3(BJ) against r²SCAN+rVV10": {"on_each_member's_sign": {"agree": 1, "disagree": 1}, "on_each_pair's_order": {"agree": 1, "disagree": 0}, "mean_difference": 0.255, "mean_absolute_difference_as_percent_of_the_mean_size": 463.6, "mean_absolute_difference_in_changes_between_members_as_percent_of_their_mean_size": 9.1}, "rev-vdW-DF2 against r²SCAN+rVV10": {"on_each_member's_sign": {"agree": 1, "disagree": 1}, "on_each_pair's_order": {"agree": 1, "disagree": 0}, "mean_difference": 0.305, "mean_absolute_difference_as_percent_of_the_mean_size": 554.5, "mean_absolute_difference_in_changes_between_members_as_percent_of_their_mean_size": 9.1}, "RPBE against r²SCAN+rVV10": {"on_each_member's_sign": {"agree": 1, "disagree": 1}, "on_each_pair's_order": {"agree": 1, "disagree": 0}, "mean_difference": 0.77, "mean_absolute_difference_as_percent_of_the_mean_size": 1400.0, "mean_absolute_difference_in_changes_between_members_as_percent_of_their_mean_size": 109.1}}}, {"quantity": "the adsorption energy, in eV", "methods_and_checks": ["Plane-wave PAW DFT on slabs in the DFT code, with no zero-point terms. A learned potential proposed the structures, r²SCAN+rVV10 converged them, and any other method is a single point on those. This sort of step hasn't been checked against measurements. Where 17 of our saddles' energies from the gas were set against experiments, mostly for small molecules on silicon and metals, r²SCAN+rVV10 was off by 0.38 eV on average (70% of their mean size), and too low in 16. On the same structures the error was 0.30 eV (55%) in rev-vdW-DF2, 0.28 eV (51%) in RPBE. RPBE has no dispersion term, so can put a state that dispersion binds, as it does a large adsorbed molecule, far too high. The methods' agreement is therefore also counted without it."], "members": [{"member": "hydroxylated α-Al₂O₃(0001), with 15.3 bridging OH per nm²", "note": "Its own record lists a doubt. In its adsorbed state the surface is already a radical, so the gas has begun to react. The program warned of one of its states in rev-vdW-DF2 and RPBE.", "r²SCAN+rVV10": -1.01, "HSE06-D3(BJ)": -0.73, "rev-vdW-DF2": -0.82, "RPBE": -0.22}, {"member": "α-cristobalite SiO₂(101) with 4.9 single silanols per nm²", "note": "Its own record lists a doubt.", "r²SCAN+rVV10": -0.46, "HSE06-D3(BJ)": -0.24, "rev-vdW-DF2": -0.43, "RPBE": -0.03}], "agreement": {"margin": 0.03, "all methods but RPBE": {"on_each_member's_sign": {"agree": 2, "disagree": 0}, "on_each_pair's_order": {"agree": 1, "disagree": 0}}, "all methods": {"on_each_member's_sign": {"agree": 1, "disagree": 0, "too_close_to_tell": 1}, "on_each_pair's_order": {"agree": 1, "disagree": 0}}, "HSE06-D3(BJ) against r²SCAN+rVV10": {"on_each_member's_sign": {"agree": 2, "disagree": 0}, "on_each_pair's_order": {"agree": 1, "disagree": 0}, "mean_difference": 0.25, "mean_absolute_difference_as_percent_of_the_mean_size": 34.0, "mean_absolute_difference_in_changes_between_members_as_percent_of_their_mean_size": 10.9}, "rev-vdW-DF2 against r²SCAN+rVV10": {"on_each_member's_sign": {"agree": 2, "disagree": 0}, "on_each_pair's_order": {"agree": 1, "disagree": 0}, "mean_difference": 0.11, "mean_absolute_difference_as_percent_of_the_mean_size": 15.0, "mean_absolute_difference_in_changes_between_members_as_percent_of_their_mean_size": 29.1}, "RPBE against r²SCAN+rVV10": {"on_each_member's_sign": {"agree": 1, "disagree": 0, "too_close_to_tell": 1}, "on_each_pair's_order": {"agree": 1, "disagree": 0}, "mean_difference": 0.61, "mean_absolute_difference_as_percent_of_the_mean_size": 83.0, "mean_absolute_difference_in_changes_between_members_as_percent_of_their_mean_size": 65.5}}}, {"quantity": "the reaction energy, in eV", "methods_and_checks": ["Plane-wave PAW DFT on slabs in the DFT code, with no zero-point terms. A learned potential proposed the structures, r²SCAN+rVV10 converged them, and any other method is a single point on those. This sort of step hasn't been checked against measurements. Where 17 of our saddles' energies from the gas were set against experiments, mostly for small molecules on silicon and metals, r²SCAN+rVV10 was off by 0.38 eV on average (70% of their mean size), and too low in 16. On the same structures the error was 0.30 eV (55%) in rev-vdW-DF2, 0.28 eV (51%) in RPBE. RPBE has no dispersion term, so can put a state that dispersion binds, as it does a large adsorbed molecule, far too high. The methods' agreement is therefore also counted without it."], "members": [{"member": "hydroxylated α-Al₂O₃(0001), with 15.3 bridging OH per nm²", "note": "Its own record lists a doubt.", "r²SCAN+rVV10": -2.61, "HSE06-D3(BJ)": -2.53, "rev-vdW-DF2": -2.36, "RPBE": -1.49}, {"member": "α-cristobalite SiO₂(101) with 4.9 single silanols per nm²", "note": "Its own record lists a doubt.", "r²SCAN+rVV10": -2.38, "HSE06-D3(BJ)": -2.34, "rev-vdW-DF2": -2.19, "RPBE": -1.56}], "agreement": {"margin": 0.03, "all methods but RPBE": {"on_each_member's_sign": {"agree": 2, "disagree": 0}, "on_each_pair's_order": {"agree": 1, "disagree": 0}}, "all methods": {"on_each_member's_sign": {"agree": 2, "disagree": 0}, "on_each_pair's_order": {"agree": 0, "disagree": 1}}, "HSE06-D3(BJ) against r²SCAN+rVV10": {"on_each_member's_sign": {"agree": 2, "disagree": 0}, "on_each_pair's_order": {"agree": 1, "disagree": 0}, "mean_difference": 0.06, "mean_absolute_difference_as_percent_of_the_mean_size": 2.4, "mean_absolute_difference_in_changes_between_members_as_percent_of_their_mean_size": 17.4}, "rev-vdW-DF2 against r²SCAN+rVV10": {"on_each_member's_sign": {"agree": 2, "disagree": 0}, "on_each_pair's_order": {"agree": 1, "disagree": 0}, "mean_difference": 0.22, "mean_absolute_difference_as_percent_of_the_mean_size": 8.8, "mean_absolute_difference_in_changes_between_members_as_percent_of_their_mean_size": 26.1}, "RPBE against r²SCAN+rVV10": {"on_each_member's_sign": {"agree": 2, "disagree": 0}, "on_each_pair's_order": {"agree": 0, "disagree": 1}, "mean_difference": 0.97, "mean_absolute_difference_as_percent_of_the_mean_size": 38.9, "mean_absolute_difference_in_changes_between_members_as_percent_of_their_mean_size": 130.4}}}]}